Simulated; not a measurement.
{"formula": "CrF4", "space_group": "C2/c", "property": "surface energy and band edges", "of": {"face": "(1 1 0)", "termination": "F, with F at 0.15 Å, F at 0.53 Å, F at 0.61 Å, F at 1.04 Å and F at 1.12 Å beneath it as cut"}, "method": {"name": "r²SCAN+U+rVV10 (U = 1 eV on Cr) on a slab, with HSE06 for the band edges that are marked so", "program": "dft", "known_error": "Magnets with a gap are untested, and on ten faces of other crystals ionisation energies were on average 0.8 eV too low in r²SCAN and 0.4 eV off in HSE06, and up to 1.7 and 1.1 too low. No slab in those tests had a U."}, "notes": ["The slab was started in the crystal's magnetic order, and no other was tried at the face.", "Layers, chains or molecules can stay where the learned potential left them, with forces under the limit, so the outer atoms' moves are unsure.", "The moments are sizes, for each element's outermost atoms, however deep those lie. Each is within a sphere whose radius is about 0.4 of its atom's shortest bond, so a change in that bond at the face changes the value by that alone.", "The cut breaks no bond between nearest neighbours.", "In the slab's middle, the orbitals that have a U started from the crystal's own filling. Near its faces they went on from a thinner slab's, which had started from that too. The free atoms were slightly shaken. The outer ions' other fillings weren't searched, and one may lie lower.", "The slab is bare and stoichiometric. A learned potential (PET-OMat) chose its cut and starting positions, from which r²SCAN+U+rVV10 relaxed it, with its middle held. A reconstruction may have been missed.", "The remaining notes are on the crystal's structure and ground state.", "In our tests on five chlorides and bromides, the gap in r²SCAN with a U was up to 1.5 eV too narrow. We have tested no fluoride, whose gap may be several eV too narrow.", "r²SCAN+U+rVV10 can choose the wrong magnetic order, or give one to a crystal that really has none."], "caution": "Some of these results are doubtful; see the notes after them.", "structure": {"cell": {"a": 14.182, "b": 9.485, "c": 7.118, "beta": 102.51}, "sites": [["Cr", "8f", 0.0028, 0.2398, 0.4971], ["Cr", "8f", 0.1913, 0.4978, 0.6156], ["F", "4e", 0, 0.3174, 0.25], ["F", "4e", 0, 0.8222, 0.25], ["F", "8f", 0.0664, 0.1008, 0.103], ["F", "8f", 0.0669, 0.4106, 0.6058], ["F", "8f", 0.109, 0.3503, -0.0011], ["F", "8f", 0.1143, 0.1683, 0.5101], ["F", "8f", 0.1855, 0.4298, 0.3617], ["F", "8f", 0.2098, 0.0976, 0.8906], ["F", "8f", 0.2443, 0.346, 0.7133]], "relaxed_in": "r²SCAN+U+rVV10 (U = 1 eV on Cr)", "starting_structure": "a measured one from the Crystallography Open Database", "slab": {"atoms": 120, "thickness_A": 23.5, "surface_cell": {"a": 7.12, "b": 8.53, "gamma": 79.6}}}, "values": {"surface_energy_J_per_m2": 0.13, "ionisation_energy_eV": 9.39, "electron_affinity_eV": 8.07, "ionisation_energy_hse06_eV": 10.91, "electron_affinity_hse06_eV": 7.62, "gap_at_face_eV": 1.32, "tensile_surface_stress_averaged_over_directions_N_per_m": 0.0, "outer_atoms_move_out_from_slab_middle_A": {"F": 0.02}, "moment_within_spheres_of_topmost_atoms_μB": {"Cr": 1.55}, "their_moment_within_spheres_in_the_crystal_μB": {"Cr": 1.55}}, "ground_state": {"method": "r²SCAN+U+rVV10", "program": "dft", "energy_above_hull_meV_per_atom": 0, "magnetic_order": "antiferromagnetic"}, "notes_on_the_results": {"notes": ["In HSE06 the crystal and the slab may have their open shells in different states, so its band edges are less sure.", "The remaining notes are on the crystal's structure and ground state.", "Its volume ends 6% smaller than in the measured structure from which it began. The calculation leaves out thermal and zero-point expansion."]}, "run_times": {"this_property": ["The learned potential PET-OMat, first guess at the structure, which DFT may not use (40 atoms): 10 s on 4 vCPUs (Intel Xeon).", "The learned potential PET-OMat, screening and relaxations of candidate slabs, 5 runs: from 13 s (at most 96 atoms) to 22 min (at most 200 atoms, 10 faces) on 16 vCPUs (AMD EPYC), summing to 43 min.", "r²SCAN+U+rVV10 relaxation in a fixed cell, 10 runs (spin-polarised): from 79 s (40 atoms, 36 k-points, 6 steps) to 7.6 min (120 atoms, 6 k-points, cell with vacuum, 11 steps) on 16 vCPUs, summing to 37 min.", "r²SCAN+U+rVV10 relaxation in a fixed cell, 2 runs (200 atoms, spin-polarised, cell with vacuum): 9.5 min (6 k-points, 6 steps) and 13 min (8 k-points, 7 steps) on 32 vCPUs (AMD EPYC).", "r²SCAN+U+rVV10 single point, 16 runs (spin-polarised): from 22 s (40 atoms, 36 k-points) to 8.5 min (200 atoms, 8 k-points, cell with vacuum) on 16 vCPUs, summing to 35 min.", "r²SCAN+U+rVV10 single point with band energies, 5 runs (spin-polarised): from 17 s (40 atoms, 18 k-points, bands at 1 k-point) to 24 min (200 atoms, 6 k-points, bands at 17 k-points, cell with vacuum) on 16 vCPUs (AMD EPYC), summing to 56 min.", "HSE06 single point with band energies (40 atoms, 18 k-points, bands at 3 k-points, spin-polarised): 1.7 min on 32 vCPUs (AMD EPYC).", "HSE06 single point, 3 runs (spin-polarised, cell with vacuum): from 73 min (80 atoms, 4 k-points) to 90 min (120 atoms, 2 k-points) on 32 vCPUs (AMD EPYC), summing to 4.1 h.", "HSE06 single point, out of memory (120 atoms, 6 k-points, spin-polarised, cell with vacuum): 68 s on 16 vCPUs (AMD EPYC).", "Together these used 190 vCPU-hours.", "These runs were for 4 cuts of its faces together."]}}